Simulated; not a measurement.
{"formula": "Mg3Mn3(AsO4)4", "space_group": "P2_1/c", "property": "band gap", "method": {"name": "HSE06, without phonons or spin–orbit coupling", "program": "dft", "known_error": "In our tests on eight chalcogenides of divalent manganese, HSE06 missed the measured gap by 0.3 eV on average, and was about 1 eV too narrow in the one oxide."}, "notes": ["Whether the gap is direct is judged in the zone of the magnetic cell, which is twice as large as the crystal's primitive cell and folds its bands.", "Excitations within a partly filled d shell can absorb light far below this gap.", "The remaining notes are on the crystal's structure and ground state.", "r²SCAN+U can choose the wrong magnetic order, or give one to a crystal that really has none."], "values": {"band_gap_eV": 3.64, "gap_type": "direct", "least_direct_gap_eV": 3.64, "sizes_of_the_largest_moments_within_atomic_spheres_μB": {"Mn": 4.18}}, "structure": {"cell": {"a": 8.512, "b": 5.188, "c": 16.191, "beta": 112.04}, "sites": [["Mg", "2a", 0, 0, 0], ["Mg", "4e", 0.3146, 0.0549, 0.2895], ["Mn", "2d", 0.5, 0, 0.5], ["Mn", "4e", 0.1968, 0.512, 0.3749], ["As", "4e", 0.0357, 0.0099, 0.6464], ["As", "4e", 0.4172, -0.0015, 0.1081], ["O", "4e", 0.0223, 0.6885, 0.6266], ["O", "4e", 0.0782, 0.1836, 0.5722], ["O", "4e", 0.1587, 0.5906, 0.8495], ["O", "4e", 0.182, 0.0968, 0.7476], ["O", "4e", 0.25, 0.5586, 0.5133], ["O", "4e", 0.3937, 0.5812, 0.7011], ["O", "4e", 0.4293, 0.2091, 0.9011], ["O", "4e", 0.4935, 0.7085, 0.8903]], "relaxed_in": "r²SCAN+U (U = 1.7 eV on Mn)", "starting_structure": "a calculated one from the Materials Project"}, "ground_state": {"method": "r²SCAN+U", "program": "dft", "energy_above_hull_meV_per_atom": 39, "band_gap_eV": 2.6, "magnetic_order": "antiferromagnetic"}, "run_times": {"this_property": ["HSE06 single point with band energies (104 atoms, 4 k-points, bands at 1 k-point, spin-polarised): 2.3 min on 32 vCPUs (AMD EPYC)."]}}